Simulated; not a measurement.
{"property": "adsorption energy beyond DFT", "adsorbate": "EtOH", "adsorbate_name": "ethanol", "adsorbate_formula": "C2H6O", "surface": "bare Cu(111)", "series": ["Adsorption of water and the alcohols, ROH, on bare Cu(111), changing the group R", "Adsorption of ethyl compounds, EtX, on bare Cu(111), changing the head group X", "Adsorption of EtOH on the close-packed faces of bare metals, changing the metal", "Adsorption of EtOH on bare Cu, changing the face", "Adsorption of EtOH on the metals, nitrides and oxides that meet in selective deposition, changing the surface"], "definition": "The energy of the slab with one adsorbate, less those of the relaxed clean slab and the free adsorbate, so that a negative one means binding. It has no zero-point, thermal or spin–orbit term.", "slab": "The slab was cut from the bulk crystal, with 4 atomic layers. The lowest 2 are held at the bulk's places. Its cell has 64 Cu, and one adsorbate on one side, which is 1.14 per nm².", "structures": "A value beyond DFT is from single points on r²SCAN+rVV10's lattice and structures, and not at its own minimum. The structure with the adsorbate is the lowest found in which it stays whole, from poses that learned potentials proposed. Its O is bonded to 1 Cu of the surface.", "methods": {"RPA": "Exact exchange and the RPA's correlation on PBEsol's orbitals, with PAW, cutoffs of 570 eV for the orbitals and 200 eV for the response, and the DFT code's own corrections for that cutoff and for the mesh. It takes the whole slab, without spin, in a cell 24 Å high, with a shifted 2×2 mesh, and the free adsorbate in a box. The slab has Fermi–Dirac smearing of 0.1 eV.", "the functionals": "Plane-wave PAW DFT, with a dipole correction and Gaussian smearing of 0.2 eV, extrapolated to none. r²SCAN+rVV10 relaxed the slabs at a cutoff of 570 eV with a shifted 2×2 mesh, and their energies are single points with a shifted 4×4 mesh. rev-vdW-DF2 and vdW-DF2 each relaxed the lowest structure and its references again, with no search of its own (so a looser form may be lower in it) and with the slab scaled to its own lattice, at 510 eV (570 for vdW-DF2). The free adsorbate is in a box, at Γ with 0.01 eV of smearing, relaxed from a conformer that the learned potential OrbMol chose. The DFT code's cutoffs are the middle of a smooth edge, and its single points have its search for lower electronic states. The slab's runs have no spin."}, "known_errors": {"beyond DFT": "Against 16 measured energies of NH₃ and small organic molecules on Cu, Ag, Au and Pt, RPA erred by 0.12 eV (18%) on average, and missed our marks for changes between like cases; r²SCAN+rVV10 erred by 0.22 eV (31%) in the same cases. In tests of convergence alone, a finer mesh or a higher response cutoff moved the RPA by 0.01 eV (1%) on average.", "the functionals": "Against 16 measured energies of NH₃ and small organic molecules on Cu, Ag, Au and Pt, r²SCAN+rVV10 failed our check. It missed them by 0.22 eV on average (31% of their mean), always binding too strongly, and changes between like cases by 0.22 eV (42%). The other methods' errors in the energies were 11% in rev-vdW-DF2, 34% in vdW-DF2 and 55% in RPBE (4 cases). Against the RPA on its own structures, on Cu, Ru, Mo and TiN, r²SCAN+rVV10 bound molecules more strongly by 0.42 eV on average (44%, in 38 cases), and atoms and radicals by 0.45 eV (12%, in 17). rev-vdW-DF2 did so by 21% and 13%. In 70 random cases, two searches that were at least as thorough as this one differed by over 0.05 eV in five (by up to 1.2 eV, or about 50%), and in a sixth only one of them found a minimum with the molecule whole. So a lower structure is missed in a few per cent or more. In 25 cases, 1.3 to 2 times the area moved the energy by 0.02 eV on average (1%), and 0.19 at most. On ten metallic faces two more held layers moved CO's and O's energies by 0.06 eV on average (2%), and by 0.13 at most."}, "adsorption_energy_eV": {"RPA": -0.34, "r²SCAN+rVV10": -0.65, "rev-vdW-DF2": -0.48, "vdW-DF2": -0.38}, "agreement": "All the methods agree on the sign.", "structure": {"about": "In Å, from the slab's nearest atom, with z along the outward normal.", "cell_ang": [[10.07, 0.0, 0.0], [-5.035, 8.721, 0.0], [0.0, 0.0, 27.0]], "adsorbate": ["C -0.92 1.81 3.29", "C 0.29 0.94 3.05", "O 0.01 -0.15 2.14", "H -1.74 1.24 3.73", "H -1.28 2.26 2.35", "H -0.67 2.63 3.97", "H 1.09 1.50 2.56", "H 0.68 0.52 3.98", "H -0.79 -0.61 2.43"], "nearest_atoms_of_the_slab": ["Cu 0.00 0.00 0.00", "Cu -1.27 2.20 -0.12", "Cu 1.27 2.20 -0.12", "Cu -1.28 -2.20 -0.13", "Cu -2.54 -0.01 -0.12", "Cu 1.27 -2.20 -0.12", "Cu 2.54 0.00 -0.12", "Cu -2.52 4.36 -0.10", "Cu 0.00 4.36 -0.10", "Cu -3.78 2.18 -0.11", "Cu 3.78 2.18 -0.10"]}, "run_times": ["the RPA on PBEsol's orbitals, in the DFT code, 2 runs (64 to 73 atoms): 138 to 151 s each on one H100.", "the RPA on PBEsol's orbitals, for the free adsorbate, in the DFT code (9 atoms): 27 s on one H100."]}